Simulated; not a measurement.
{"formula": "Cu2MgSiTe3S", "space_group": "Cm", "property": "band gap under pressure", "method": {"name": "r²SCAN+rVV10, from cells of slightly less and more volume with the shape and atoms relaxed, at 0 K", "program": "dft", "known_error": "In our tests of r²SCAN on nine mostly stiff crystals without moments, the gap's dE/d ln V was on average 1.0 eV from the measured one and its dE/dP 7 meV per GPa, though a soft crystal's error per GPa can be many times that."}, "notes": ["The slopes leave out spin–orbit coupling, which can change them.", "The remaining notes are on the crystal's structure and ground state.", "r²SCAN+rVV10 puts Cu's and Ag's filled d levels too high, so such a compound's gap is typically 0.6 to 1.1 eV too narrow, and can close."], "caution": "Some of these results are doubtful; see the notes after them.", "values": {"gap_slope_with_pressure_meV_per_GPa": 30.4, "gap_slope_with_log_volume_eV": -1.83, "least_direct_gap_slope_with_log_volume_eV": null, "hydrostatic_bulk_modulus_GPa": 60.1}, "structure": {"cell": {"a": 8.384, "b": 8.391, "c": 6.968, "beta": 125.8}, "sites": [["Cu", "4b", 0, 0.225, 0], ["Mg", "2a", 0.4545, 0, 0.4455], ["Si", "2a", 0.0048, 0, 0.4664], ["Te", "2a", 0.6314, 0, 0.2041], ["Te", "4b", 0.1253, 0.2365, 0.7413], ["S", "2a", 0.0916, 0, 0.2256]], "relaxed_in": "r²SCAN+rVV10", "starting_structure": "a calculated one from the Open Quantum Materials Database"}, "ground_state": {"method": "r²SCAN+rVV10", "program": "dft", "energy_above_hull_meV_per_atom": 87, "band_gap_eV": 1.18, "band_gap_with_spin_orbit_eV": 1.1, "magnetic_order": "none"}, "notes_on_the_results": {"notes": ["With 2% less and more volume (steps of 0.02 in ln V), and the shape and atoms relaxed, the pressure changes by +1.26 and −1.15 GPa, which is a bulk modulus of 60.1 GPa. Each 1% of volume changes a by 0.28%, b by 0.33% and c by 0.34%, and the angles too.", "The r²SCAN+rVV10 gap changes by +37 meV when squeezed and by −36 meV when stretched, so dE/d ln V is −1.83 eV and dE/dP is 30.4 meV per GPa.", "The least direct gap changes by +57 meV when squeezed and by −66 meV when stretched. Those make no single slope. The squeezed side alone gives a dE/d ln V of −2.83 eV and the stretched side −3.31, and neither counts as a result."]}, "run_times": {"this_property": ["r²SCAN+rVV10 relaxation in a fixed cell, 7 runs (8 atoms, 200 k-points): from 14 s (1 step) to 32 s (5 steps) on 16 vCPUs (AMD EPYC), summing to 2.8 min.", "r²SCAN+rVV10 single point with band energies, 3 runs (8 atoms, bands at 59 k-points): from 26 s (60 k-points) to 26 s (48 k-points) on 4 vCPUs (AMD EPYC), summing to 78 s.", "Together these used 50 vCPU-minutes."]}}